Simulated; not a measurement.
{"formula": "CeB2O4Cl", "space_group": "P-1", "property": "magnetic ground state among collinear orders", "method": {"name": "r²SCAN+U (U = 1 eV on Ce)", "program": "dft", "known_error": "On oxides and halides of Ce and uranium we have tested it on only two measured magnets, which are too few to give its error."}, "notes": ["The moments are spins alone, and a site's is that within a sphere whose radius is about 0.4 of its atom's shortest bond.", "The electrons with a U may settle in several states, and this is the lowest that a search found in this cell. The moment on Ce is the spin alone, without the orbital moment, which opposes the spin and is usually larger.", "In our tests on UO₂, CeO₂ and CeF₃, the gap in r²SCAN+U was about 1 to 3 eV too narrow (against the measured gaps in Chen and Kaltsoyannis, J. Phys. Chem. C 126, 11426, 2022; Lukens et al., Chemical Science, 2023; and Itoh et al., Journal of Luminescence, 2009)."], "caution": "Some of these results are doubtful; see the notes after them.", "values": {"magnetic_order": "ferromagnetic", "kind_of_order_is_decided_in_this_method": false, "net_moment_μB_per_formula_unit": 1.0, "magnetisation_T": 0.11, "site_moments_μB": {"Ce": 0.95}}, "structure": {"cell": {"a": 4.221, "b": 6.601, "c": 8.135, "alpha": 82.23, "beta": 89.12, "gamma": 72.21}, "sites": [["Ce", "2i", 0.2067, 0.0366, 0.2205], ["B", "2i", 0.1691, 0.348, 0.8529], ["B", "2i", 0.4336, 0.4396, 0.1932], ["O", "2i", 0.0956, 0.466, 0.1766], ["O", "2i", 0.1621, 0.1528, 0.9211], ["O", "2i", 0.3689, 0.7615, 0.792], ["O", "2i", 0.4815, 0.3722, 0.8185], ["Cl", "2i", 0.1471, 0.2013, 0.5436]], "relaxed_in": "r²SCAN+U (U = 1 eV on Ce)", "starting_structure": "a measured one from the Crystallography Open Database"}, "ground_state": {"method": "r²SCAN+U", "program": "dft", "energy_above_hull_meV_per_atom": 0}, "notes_on_the_results": {"notes": ["The lowest orders that were compared lie within 1 meV per magnetic atom of each other, so in this method the crystal would order only below about 10 K, if at all, unless other pairs of spins couple more strongly.", "The magnetic order is undecided, since the lowest states are too close to rank with confidence. One of them has opposed spins and no net moment, and the values are for another.", "This is the lowest state found from 17 collinear starts. The gap depends on the order: in r²SCAN+U and on the same k-points, another state, with opposed spins and no net moment, has a gap that is 0.06 eV wider."]}}